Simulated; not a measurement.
{"formula": "LiNpCl5", "space_group": "C2/c", "property": "magnetic ground state among collinear orders", "method": {"name": "r²SCAN+rVV10", "program": "dft", "known_error": "On compounds of Ce, Yb and the actinides in our tests, it told rightly whether a magnet has a net moment or is an antiferromagnet in 29 of 41, and gave moments to 30 of 43 that have no magnetic order."}, "notes": ["The moments are spins alone, and a site's is that within a sphere whose radius is about 0.4 of its atom's shortest bond.", "The values with spin–orbit coupling rest on a further run, with no atom moved and the spins started along c. All the others leave it out. A small change in an actinide's spin doesn't show that the coupling matters little.", "A partly filled 5f shell has several states in r²SCAN, and a calculation can end in one that is up to 0.1 eV per atom above the lowest, with another gap and another ranking of the magnetic orders.", "The moments on neptunium are the spins alone, without the orbital moment, which opposes the spin and is usually as large or larger. The real moments on neptunium, and their order, may be quite different, or they may vanish.", "r²SCAN puts the filled 5f levels of neptunium too high and the empty ones too low, so the real gap may be much wider than r²SCAN's, as it was by 1.5 to 2 eV in our tests of three dioxides.", "With spin–orbit coupling a gap in r²SCAN+rVV10 is usually too narrow, so it needn't be nearer the real one than the gap without."], "caution": "Some of these results are doubtful; see the notes after them.", "values": {"magnetic_order": "ferromagnetic", "kind_of_order_is_decided_in_this_method": false, "net_moment_μB_per_formula_unit": 3.0, "magnetisation_T": 0.17, "site_moments_μB": {"Np": 2.85}, "with_spin_orbit": {"sizes_of_spin_moments_μB": {"Np": 2.7}, "net_spin_moment_μB_per_formula_unit": 2.87}, "without_it_on_the_same_k_points": {"sizes_of_spin_moments_μB": {"Np": 2.85}, "net_spin_moment_μB_per_formula_unit": 3.0}, "list_of_orders": [{"order": "spins opposed in none of the Np–Np pairs at 5.18 Å, all at 6.75 Å and all at 6.78 Å", "energy_meV_per_magnetic_atom": 0.0}, {"order": "parallel spins", "energy_meV_per_magnetic_atom": 0}, {"order": "spins opposed in half of the Np–Np pairs at 5.18 Å, half at 6.75 Å and all at 6.78 Å", "energy_meV_per_magnetic_atom": 0.2}, {"order": "spins opposed in half of the Np–Np pairs at 5.18 Å, half at 6.75 Å and none at 6.78 Å", "energy_meV_per_magnetic_atom": 0.3}, {"order": "spins opposed in all of the Np–Np pairs at 5.18 Å, all at 6.75 Å and none at 6.78 Å", "energy_meV_per_magnetic_atom": 0.5}]}, "structure": {"cell": {"a": 10.145, "b": 8.986, "c": 10.083, "beta": 118.38}, "sites": [["Li", "4e", 0, 0.148, 0.25], ["Np", "4c", 0.25, 0.25, 0], ["Cl", "4e", 0, 0.6695, 0.25], ["Cl", "8f", 0.1194, 0.3133, 0.1576], ["Cl", "8f", 0.1666, -0.024, 0.9731]], "relaxed_in": "r²SCAN+rVV10", "starting_structure": "a calculated one from the Alexandria database"}, "ground_state": {"method": "r²SCAN+rVV10", "program": "dft", "energy_above_hull_meV_per_atom": 47}, "notes_on_the_results": {"notes": ["By their coarse meshes of k-points, the list's energies can be several meV off.", "The lowest orders that were compared lie within 1 meV per magnetic atom of each other, so in this method the crystal would order only below about 10 K, if at all, unless other pairs of spins couple more strongly.", "The magnetic order is undecided, since the lowest states are too close to rank with confidence. One of them has opposed spins and no net moment, and the values are for another. The pairs that Cl bridges at over 140° are Np–Cl–Np at 5.18 Å (149°).", "This is the lowest state found from 13 collinear starts. The list's distances and energies, per Np, are from rougher runs with fewer k-points, on the structure relaxed from parallel spins. With the full k-points, and relaxed only where that promised a gain, the best other state lies within 0.1 meV per Np of it. The gap depends on the order: in r²SCAN+rVV10 and on the same k-points, another state, with opposed spins and no net moment, has a gap that is 0.09 eV wider. In the rougher runs, an opposed order at +0.5 meV per Np has a gap in r²SCAN+rVV10 that is 0.21 eV wider than parallel spins'. The list leaves out further states, from +0.3 up."]}}